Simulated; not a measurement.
{"formula": "FrLi5(BO3)2", "space_group": "C2/c", "property": "relaxed structure and formation energy", "method": {"name": "r²SCAN", "program": "dft", "known_error": "On oxides and halides in our tests, it missed measured formation enthalpies by 0.07 eV per atom and volumes by 1% on average."}, "notes": ["A learned potential took the relaxation's first steps, and DFT finished it. No distortion of lower symmetry was looked for, except any that an order of spins or orbitals brings, so the crystal may be unstable against one.", "The values with spin–orbit coupling rest on a further run, with no atom moved. All the others leave it out.", "The hull is built from a list of measured and predicted phases of these elements, in the same method. Most of those were relaxed by a learned potential and then loosely by DFT, which in a few left the potential's cell as it was.", "A label such as Li1 counts that element's sites, in the structure's order.", "Our list of phases has no other structure of this formula, so none was compared.", "Nearly all the compounds of Fr from which the hull is built are copies of like elements' compounds, so a missing competing phase is likelier than usual.", "Francium has no stable isotope, so this crystal is radioactive.", "The gap in r²SCAN is typically 20 to 30% too narrow, by our tests."], "values": {"formation_energy_eV_per_atom": -2.358, "energy_above_hull_meV_per_atom": 0, "band_gap_eV": 3.86, "gap_is_direct": true, "least_direct_gap_eV": 3.86, "density_g_per_cm3": 3.76, "volume_Å3_per_atom": 11.83, "magnetic_order": "none", "formation_energy_with_spin_orbit_eV_per_atom": -2.358, "band_gap_with_spin_orbit_eV": 3.86, "least_direct_gap_with_spin_orbit_eV": 3.86, "dimensions_of_bonding": 3, "is_polar": false, "nearest_neighbours_Å": {"B–O": 1.37, "Li–O": 1.9, "Fr–O": 3.23}, "neighbours": {"Fr": "12 O at 3.23 to 3.80 Å and 8 Li at 3.32 to 3.65 Å [2 more O at 4.25 Å]", "Li1 and Li2": "4 O at 1.90 to 2.00 Å [LiO₄, with angles of 75 to 180°]", "Li3": "4 O at 1.90 to 1.96 Å [LiO₄, with angles of 98 to 124°]", "B": "3 O (1 at 1.37, 1 at 1.38 and 1 at 1.40 Å)", "O1": "1 B at 1.40 Å, 4 Li at 1.93 to 2.00 Å and 1 Fr at 3.42 Å", "O2": "1 B at 1.37 Å, 3 Li (1 at 1.90, 1 at 1.93 and 1 at 2.00 Å) and 2 Fr at 3.23 and 3.36 Å", "O3": "1 B at 1.38 Å, 3 Li (1 at 1.90, 1 at 1.93 and 1 at 1.96 Å) and 3 Fr (1 at 3.58, 1 at 3.77 and 1 at 3.80 Å)"}, "shortest_distances_of_other_pairs_Å": {"Li–Li": 2.32, "Fr–B": 3.64}, "lowest_mixture_of_other_formulas": [{"formula": "Li3BO3", "space_group": "P2_1/c", "share_of_atoms": 0.833, "formation_energy_eV_per_atom": -2.42, "structure_is_from": "the Materials Project"}, {"formula": "Fr3BO3", "space_group": "Pbam", "share_of_atoms": 0.167, "formation_energy_eV_per_atom": -1.956, "structure_is_by_analogy": true}], "energy_above_that_mixture_meV_per_atom": -15}, "structure": {"cell": {"a": 11.862, "b": 9.326, "c": 8.246, "beta": 133.43}, "sites": [["Fr", "4e", 0, 0.3038, 0.25], ["Li", "4a", 0, 0, 0], ["Li", "8f", 0.1015, 0.3666, 0.7319], ["Li", "8f", 0.1125, 0.1808, 0.9576], ["B", "8f", 0.2404, 0.0719, 0.8124], ["O", "8f", 0.108, 0.1525, 0.7174], ["O", "8f", 0.1179, 0.3864, 0.9893], ["O", "8f", 0.2207, 0.0492, 0.1984]], "relaxed_in": "r²SCAN", "before_relaxation": {"source": "a guess, made by putting other elements into another crystal's structure, with its cell estimated from like compounds, by learned potentials and a fit to DFT's volumes", "space_group": "C2/c", "cell": {"a": 11.805, "b": 9.505, "c": 8.135, "beta": 132.91}, "sites": [["Fr", "4e", 0, 0.322, 0.25], ["Li", "4a", 0, 0, 0], ["Li", "8f", 0.1014, 0.363, 0.7317], ["Li", "8f", 0.1129, 0.1795, 0.959], ["B", "8f", 0.2412, 0.0744, 0.8097], ["O", "8f", 0.1078, 0.1534, 0.7127], ["O", "8f", 0.1175, 0.3814, 0.9923], ["O", "8f", 0.2236, 0.0475, 0.1999]]}}, "notes_on_the_results": {"notes": ["Through its 4 O, Li1 shares edges with 2 Li and 2 B, and corners with 6 Li (Li–O–Li 125 to 154°). Through its 4 O, Li2 shares edges with 3 Li, and corners with 3 Li (Li–O–Li 82 to 154°) and 4 B. Through its 4 O, Li3 shares edges with 4 Li, and corners with 2 Li (Li–O–Li 82 to 125°) and 4 B. Through its 3 O, B shares an edge with 1 Li, and corners with 8 Li. That count leaves out Fr.", "The formation energy is relative to bcc Fr (a calculated form, as the solid has never been made), bcc Li, α-rhombohedral B and O₂ molecules.", "The relaxed crystal is itself among the listed phases, one built by analogy with a form of CsLi₅B₂O₆.", "No moments survive from a start with parallel spins.", "The band gap is direct, at Γ."]}, "run_times": {"relaxation_and_ground_state": ["The learned potential PET-MAD, first guess at the structure, which DFT may not use (28 atoms): 17 s on 4 vCPUs (Intel Xeon).", "r²SCAN single point, 2 runs (28 atoms): 14 s (3×3×3 k-mesh, spin-polarised) and 17 s (5×5×5 k-mesh) on 16 vCPUs (Intel Xeon).", "r²SCAN single point (28 atoms, 24 k-points): 20 s on 4 vCPUs (Intel Xeon).", "r²SCAN relaxation (28 atoms, 3×3×3 k-mesh, 9 steps): 39 s on 16 vCPUs (Intel Xeon).", "r²SCAN single point with band energies (28 atoms, 3×3×3 k-mesh, bands at 75 k-points): 18 s on 16 vCPUs (Intel Xeon).", "r²SCAN single point with band energies (28 atoms, 3×3×3 k-mesh, bands at 5 k-points): 33 s on 4 vCPUs (Intel Xeon).", "r²SCAN+SOC single point with band energies (28 atoms, 24 k-points, bands at 11 k-points): 84 s on 16 vCPUs (Intel Xeon).", "Together these used 51 vCPU-minutes."]}}